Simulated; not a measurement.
{"formula": "HfN", "space_group": "Fm-3m", "property": "sound speeds, the Debye temperature, and rough estimates of the thermal conductivity", "method": {"name": "Christoffel's equation for sound, starting from the crystal as relaxed in vdW-DF2", "program": "VASP 6.6.1", "run_in": "vdW-DF2", "by_quantity": ["Debye temperature, longitudinal speed of sound, transverse speed of sound: vdW-DF2, from the elastic constants"], "in_general": "The elastic constants, from strained cells in the ground state's own method, give the speeds and the Debye temperature. Cahill's model gives the conductivity of a glass, and Slack's formula a rough one for the crystal, with no scattering calculated and the anharmonicity guessed from Poisson's ratio. In our test on 51 measured crystals, with r²SCAN's elastic constants, Slack's was typically off by a factor of 2.6, either way. The ground state's own program gives the stresses. Our own scripts fit the elastic constants to them, and apply the published formulas."}, "values": {"longitudinal_sound_speed_of_a_polycrystal_in_km/s": 5.65, "shear_sound_speed_of_a_polycrystal_in_km/s": 3.15, "Debye_mean_of_the_sound_speeds_in_km/s": 3.47, "highest_sound_speed_in_any_direction_in_km/s": 6.21, "lowest_sound_speed_in_any_direction_in_km/s": 2.74, "acoustic_impedance_of_a_polycrystal_in_MRayl": 72.7, "Debye_temperature_from_the_elastic_constants_in_K": 447, "least_lattice_thermal_conductivity_at_300_K_by_Cahill's_model_in_W/(m_K)": 1.07, "lattice_thermal_conductivity_at_300_K_by_Slack's_formula_in_W/(m_K)": null}, "structure": {"cell": {"a": 4.632}, "sites": [["Hf", "4a", 0, 0, 0], ["N", "4b", 0.5, 0.5, 0.5]], "relaxed_in": "vdW-DF2", "starting_structure": "a measured one from the Crystallography Open Database"}, "notes_on_the_results": {"notes": ["Sound, from the elastic constants by VASP's vdW-DF2: in a polycrystal 5.65 km/s lengthwise and 3.15 in shear, from a bulk modulus of 240 GPa, a shear modulus of 128 GPa and a density of 12.87 g/cm³. Its acoustic impedance is 72.7 MRayl.", "The three waves' speeds in km/s are 6.21, 2.74 and 2.74 along a. Over all directions they range from 2.74 to 6.21.", "Debye temperature: 447 K, from a mean speed of 3.47 km/s, which is over the single crystal's directions and weights the slowest waves most.", "Cahill's model gives 1.07 W/(m K) at 300 K for the conductivity that its lattice would have as a glass, which is roughly the least that it could have.", "In vdW-DF2 it is a metal, whose electrons carry and scatter heat, so Slack's estimate is left out."]}, "run_times": {"this_calculation": ["The learned potential PET-OMat, finite-difference Hessian to precondition DFT's relaxation, 2 runs (2 atoms): 1 s each on 4 vCPUs (AMD EPYC).", "VASP, vdW-DF2 relaxation in a fixed cell for the elastic constants, 2 runs (2 atoms, 25×25×25 k-mesh, 1 step): 85 to 91 s each on 16 vCPUs (AMD EPYC).", "Together these used 47 vCPU-minutes."]}}